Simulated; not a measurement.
{"formula": "TlPdF3", "space_group": "Pm-3m", "property": "effective masses", "method": {"name": "r²SCAN without spin–orbit coupling or phonons, as the bare bands' conductivity masses, averaged over each edge's carriers at 300 K", "program": "The DFT code and BoltzTraP2 26.3.1", "known_error": "We have no test on magnets, whose masses depend strongly on the functional."}, "notes": ["The distance to the next band is the least at one k-point, among the states within 0.1 eV of the edge.", "Spin–orbit coupling on its heavy atoms can change the masses markedly.", "The moments are held in their order, which a real crystal may have lost at 300 K. Another order, even of nearly the same energy, can halve or double a heavy mass.", "The remaining notes are on the crystal's structure and ground state.", "r²SCAN can choose the wrong magnetic order, or give one to a crystal that really has none."], "caution": "Some of these results are doubtful; see the notes after them.", "structure": {"cell": {"a": 4.3}, "sites": [["Tl", "1a", 0, 0, 0], ["Pd", "1b", 0.5, 0.5, 0.5], ["F", "3c", 0, 0.5, 0.5]], "relaxed_in": "r²SCAN", "starting_structure": "a calculated one from the Materials Project"}, "values": {"electron_mass_mₑ": 1.1, "electron_density_of_states_mass_mₑ": 2.3, "effective_density_of_conduction_states_at_300_K_per_cm3": 8.5e+19, "distance_to_the_next_conduction_band_of_its_spin_eV": 0.88, "hole_mass_mₑ": 0.97, "hole_density_of_states_mass_mₑ": 9.7, "effective_density_of_valence_states_at_300_K_per_cm3": 7.5e+20, "distance_to_the_next_valence_band_of_its_spin_eV": 0.0}, "ground_state": {"method": "r²SCAN", "program": "dft", "energy_above_hull_meV_per_atom": 0, "magnetic_order": "antiferromagnetic"}, "notes_on_the_results": {"notes": ["Two bands of one spin meet at the valence top, to within 5 meV.", "The gap of these bands, 1.75 eV, is well under HSE06's, 3.45, so their edges may be other states than the real ones, or have other shapes.", "The magnetic cell is twice as large as the crystal's primitive cell. That folds the bands, so the next band can be the same one, brought from another wavevector.", "The remaining notes are on the crystal's structure and ground state.", "Without a U, the gap in r²SCAN of a compound with moments on an open d shell can be several times too narrow."]}, "run_times": {"this_property": ["r²SCAN single point with band energies, 2 runs (10 atoms, 6×6×6 k-mesh, spin-polarised): 11 s (bands at 1 k-point) and 17 s (bands at 20 k-points) on 4 vCPUs (Intel Xeon).", "r²SCAN single point with band energies, 5 runs (10 atoms, 6×6×6 k-mesh, spin-polarised): from 7 s to 34 s (both of those: bands at 320 k-points) on 16 vCPUs, summing to 93 s.", "BoltzTraP2, band interpolation and Boltzmann transport (10 atoms, 14 bands, 475 irreducible k-points): 23 s on 4 vCPUs (AMD EPYC).", "Together these used 28 vCPU-minutes."]}}